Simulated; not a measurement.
{"property": "core-level binding energies and their shifts (XPS)", "surface": "bare Cu(111)", "species": "What this step leaves on the surface.", "step": "Dissociative adsorption, on bare Cu(111): NH₃ dissociates at a bond to H", "equation": "NH₃ → NH₂* + H*", "notation": "A star marks what is bound to the surface.", "molecules": ["NH₃, ammonia"], "structure_from": "r²SCAN+rVV10 in our DFT code relaxed it, after a search with a learned potential. In that functional the step's energy is -0.42 eV, where a negative one is downhill. That doesn't show that the step occurs, and the product may have lower forms.", "series": ["Core levels after a step on several surfaces: NH₃ dissociates at a bond to H, changing the surface", "Core levels after a step on bare Cu(111): HY dissociates at a bond to H, changing the molecule HY"], "slab": "The slab was cut from the bulk crystal, with 4 atomic layers. The lowest 2 are held at the bulk's places. Here its cell has 64 Cu, N and 3 H in all, on 0.88 nm², which makes 1.14 of the added species per nm².", "definition": "A binding energy is the energy that takes one electron out of that atom's core shell, with the other electrons relaxed and the nuclei held, as in the main line of an X-ray photoelectron spectrum (XPS). It counts from the Fermi level. For a shift from a gas, the clean face's work function is added. A shift is this line less the other, so that a positive one is a higher binding energy. Its initial-state part is the change in the depth of the shell's Kohn–Sham level without a hole, and its final-state part is the rest, which is negative where the hole is better screened. Satellites, multiplets and vibrations are left out.", "method": "Plane-wave PAW DFT in VASP 6.6.1, in r²SCAN, RPBE and PBEsol, all on that one structure, with a cutoff of 450 eV, real-space projectors, Gaussian smearing of 0.15 eV, a shifted 4×4 mesh, and the Coulomb kernel cut off across the vacuum. The PAW files are Cu, N_GW and H. Each energy is the difference of two self-consistent total energies, with and without the hole (ΔSCF). The hole is spherical and has no spin, and the rest of the core is frozen. The runs have no spin. The electron goes to the Fermi level. Our own classical correction, for a charge and its mirror image with the calculated dipole, takes out the repulsion of the hole's periodic images. Charges are Bader's, from critic2, and count the hole's own. They're only a rough guide to a shift, since a hole makes its atom's basin swell, and the border between two atoms of one element moves easily. So a species' gain of Bader electrons overstates what the hole draws from the slab, most of all where its atom is bonded to the surface. A bond here is a distance within about 0.4 Å of the sum of two covalent radii.", "scale": "The calculation gives only differences, so each functional is made to match one measured line of each element, which no shift depends on: N 1s at 405.52 eV in NH3 gas (as given by Jana and Herbert, 2023); Cu 2p3/2 at 932.7 eV from the Fermi level in copper (as given by the X-Ray Data Booklet).", "known_errors": "Our lab check was on faces of metals, clean and with atoms or small molecules. r²SCAN missed 19 measured shifts of the substrate's own top atoms by 0.07 eV on average, or 20% of their mean size (RPBE by 0.06 eV and PBEsol by 0.06 eV), and by 0.1 at most, and had the right sign in 15 of the 15 of 0.2 eV or more. It missed 34 binding energies by 0.20 eV on average, or 0.05% (RPBE by 0.26 eV and PBEsol by 0.27 eV), and by 0.7 at most. In a change of those from one species or surface to another it missed by 0.29 eV, or 23% of the changes' mean size. That met our own marks. On the molecules by which we chose the PAW files, r²SCAN's shifts differed on average from those of all-electron PySCF, whose whole core relaxes, by 0.04 eV for N (1%; 8 molecules; 0.02 eV in the final-state part alone) and 0.09 eV for Cu (16%; 3 molecules; 0.10 eV in the final-state part alone). In tests on Al, Cu or Ru, a line moved by 0.02 eV on average and 0.07 at most with the holes twice as far apart, at the same coverage (6 holes, in PBEsol); by 0.01 eV on average and 0.02 at most with a finer k-mesh (6 holes, in PBEsol); by 0.04 eV on average and 0.14 at most with a cutoff of 600 eV and exact projectors (6 holes, in r²SCAN). At the top of a tall species the holes' distance moved one by 0.11 eV. No thicker slab of a metal was tested. No shift of a surface species from a free molecule was checked against measurements, and such a one also has the error of the face's vacuum level. The lines are for this coverage, and include the field of the species in the other cells. In three PBEsol tests outside metals, a quarter of the coverage moved a line by 0.14 to 0.37 eV, or 14 to 27% of the species' change to the vacuum level. A line also depends on its structure: bonds 0.02 Å shorter moved one molecule's Hf 4f by 0.22 eV.", "substrate": {"about": "Its own lines are of a hole in a supercell of 64 atoms of the bulk crystal, at the slab's calculated lattice. The scales' crystals have lattices of their own, so even a pure metal's line can differ a little from the one that sets its scale.", "binding_energy_eV": {"Cu 2p3/2": {"r²SCAN": 932.8, "RPBE": 932.81, "PBEsol": 932.81}}, "clean_face's_work_function_eV": {"r²SCAN": 4.85, "RPBE": 4.61, "PBEsol": 4.92}, "work_function_with_the_species_in_r²SCAN_eV": 4.42}, "lines": [{"line": "N 1s", "atom": "N1", "which_is": "N in NH2, bonded to 2 H, and to 2 Cu of the surface", "atoms_like_it_with_itself": 1, "bond_lengths_ang": {"H": [1.02, 1.02], "surface Cu": [1.96, 1.96]}, "height_over_the_clean_face's_outermost_heavy_atom_ang": 1.6, "binding_energy_eV": {"r²SCAN": 397.51, "RPBE": 397.58, "PBEsol": 397.65}, "shifts": [{"from": "free NH3's N bonded to 3 H", "eV": {"r²SCAN": -3.16, "RPBE": -3.33, "PBEsol": -2.95}, "initial-state_part_in_r²SCAN_eV": 1.36, "final-state_part_in_r²SCAN_eV": -4.52}], "in_r²SCAN": {"bader_charge_without_and_with_the_hole_e": [-1.25, -1.23], "species'_gain_of_bader_electrons_with_the_hole": 0.55, "correction_for_the_hole's_images_already_included_eV": -0.02}}, {"line": "Cu 2p3/2", "atom": "Cu2", "which_is": "surface Cu bonded to 9 Cu, and to N of the species", "atoms_like_it_with_itself": 2, "bond_lengths_ang": {"Cu": "2.50 to 2.61", "species N": [1.96]}, "height_over_the_clean_face's_outermost_heavy_atom_ang": 0.1, "binding_energy_eV": {"r²SCAN": 932.48, "RPBE": 932.51, "PBEsol": 932.52}, "shifts": [{"from": "the substrate's own line", "eV": {"r²SCAN": -0.32, "RPBE": -0.3, "PBEsol": -0.29}, "initial-state_part_in_r²SCAN_eV": -0.14, "final-state_part_in_r²SCAN_eV": -0.18}], "in_r²SCAN": {"bader_charge_without_and_with_the_hole_e": [0.2, 0.69], "correction_for_the_hole's_images_already_included_eV": 0.0}}, {"line": "Cu 2p3/2", "atom": "Cu3", "which_is": "surface Cu bonded to H and 9 Cu", "atoms_like_it_with_itself": 3, "bond_lengths_ang": {"H": [1.74], "Cu": "2.47 to 2.57"}, "height_over_the_clean_face's_outermost_heavy_atom_ang": 0.0, "binding_energy_eV": {"r²SCAN": 932.69, "RPBE": 932.71, "PBEsol": 932.72}, "shifts": [{"from": "the substrate's own line", "eV": {"r²SCAN": -0.11, "RPBE": -0.1, "PBEsol": -0.1}, "initial-state_part_in_r²SCAN_eV": -0.15, "final-state_part_in_r²SCAN_eV": 0.04}], "in_r²SCAN": {"bader_charge_without_and_with_the_hole_e": [0.07, 0.56], "correction_for_the_hole's_images_already_included_eV": 0.0}}], "agreement_of_the_functionals": {"shifts_whose_sign_they_agree_on": 2, "shifts_whose_sign_they_disagree_on": 0, "other_shifts_within_0.1_eV_of_zero_in_one_or_more": 1, "their_mean_span": "0.14 eV, or 12% of the shifts' mean size"}, "clean_face's_top_atoms'_binding_energies_in_r²SCAN_eV": ["Cu bonded to 9 Cu, 0.0 Å deep: 932.48", "Cu bonded to 12 Cu, 2.0 Å deep: 932.77"], "structure": {"about": "In Å, with z along the outward normal. The atoms with lines are numbered, and the rest of the species and the slab's nearest atoms follow.", "cell_ang": [[10.07, 0.0, 0.0], [-5.035, 8.721, 0.0], [0.0, 0.0, 19.0]], "atoms": ["N1 0.00 0.00 0.00", "Cu2 -1.29 0.01 -1.48", "Cu3 -3.77 -4.35 -1.56", "H 0.00 -0.82 0.60", "H 0.00 0.81 0.61", "H -5.04 -5.08 -0.61", "Cu 1.29 0.01 -1.48", "Cu -5.04 -6.47 -1.63", "Cu -2.53 -2.19 -1.63", "Cu -3.79 0.00 -1.61", "Cu -1.26 -4.37 -1.62", "Cu -2.53 -3.65 -3.63", "Cu -2.55 2.19 -1.63", "Cu -6.30 -4.35 -1.56", "Cu -5.04 -2.16 -1.62", "Cu -2.49 -6.53 -1.63", "Cu -2.49 0.71 -3.61", "Cu -5.04 -3.64 -3.65", "Cu -3.77 -5.82 -3.66", "Cu 0.00 0.73 -3.60", "Cu -1.26 -1.44 -3.64", "Cu 0.00 -2.24 -1.67", "Cu -3.77 -1.46 -3.65", "Cu -1.26 -5.82 -3.65"]}, "run_times": ["the ground state of a slab in VASP, in PBEsol and then RPBE and then r²SCAN (68 atoms): 1,502 s on 16 vCPUs (AMD EPYC).", "a core hole of a slab in VASP, in PBEsol and then RPBE and then r²SCAN, 3 runs (68 atoms): 1,176 to 1,444 s each on 16 vCPUs (AMD EPYC)."]}